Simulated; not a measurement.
{"formula": "SrIn2Se4", "space_group": "Fddd", "property": "point defect", "of": {"defect": "Sn on In's site", "site": ["In", "32h", 0.1248, 0.2506, 0.4888]}, "method": {"name": "r²SCAN+rVV10 supercell at one k-point, searched from several starting structures in PBEsol, corrected for its size, and set against HSE06's band edges", "program": "VASP 6.6.1, with our DFT code for the band edges and the permittivity, and pydefect 0.10.1 for the correction", "known_error": "Twenty donors' levels were 0.15 eV from measured ones on average, but the seven deeper than 0.1 eV were 0.4 off and the worst 1.4; formation energies were 0.5 eV off for Schottky and Frenkel pairs, nearly all in halides, and a like calculation of neutral oxygen vacancies was 0.8 eV off."}, "notes": ["Charges from +1 to −1 were calculated, in a supercell of 56 atoms whose images lie 12.9 Å apart. There, at one mean-value k-point, away from Γ, VASP relaxed twelve defect structures with PBEsol, and then, with r²SCAN+rVV10, the best at each charge that the defect held. A relaxation stops, often at its first step in the second functional, once it is predicted to gain under 4 meV more in the first or 8 meV in the second, and that gain is counted. One that runs out of steps may have up to 50 meV left. The size correction (after Kumagai and Oba) uses a static permittivity of 8.7 to 11.7 by axis. Of two sites it is on the one that is lowest at a charge of +1, by 0.04 eV in PBEsol. Its other charges were started only there, and on another site its levels may differ.", "The remaining notes are on the crystal's structure and ground state.", "The gap in r²SCAN+rVV10 is typically 20 to 30% too narrow, by our tests."], "caution": "Some of these results are doubtful; see the notes after them.", "values": {"host_band_gap_eV": 2.55, "stable_charges": null, "transition_levels": [{"charges": "+1/0", "above_valence_band_eV": null, "below_conduction_band_eV": null}, {"charges": "0/-1", "above_valence_band_eV": null, "below_conduction_band_eV": null}], "formation_energy_with_fermi_level_at_valence_band_top_eV": {"+1": -1.11, "0": null, "-1": 2.71}, "formation_energy_with_fermi_level_in_mid_gap_eV": null, "growth_for_these_energies": {"favours_the_defect": "most", "chemical_potentials_from_elements_at_0_K_eV": {"Sn": -0.58, "In": -1.27}, "in_equilibrium_with": ["solid SrSe from the Materials Project", "solid SnSe₂ from the Materials Project", "solid SnSe from the Materials Project"]}, "unpaired_electrons": {"+1": 0, "0": 1, "-1": 0}}, "structure": {"origin_choice": 2, "cell": {"a": 13.551, "b": 21.907, "c": 21.977}, "sites": [["Sr", "8a", 0.125, 0.125, 0.125], ["Sr", "8b", 0.125, 0.125, 0.625], ["Sr", "16f", 0.125, 0.3722, 0.125], ["In", "32h", 0.0883, 0.0001, 0.9458], ["In", "32h", 0.1248, 0.2506, 0.4888], ["Se", "32h", 0.0014, 0.0901, 0.4999], ["Se", "32h", 0.0012, 0.3409, 0.2498], ["Se", "32h", 0.0094, 0.0014, 0.1577], ["Se", "32h", 0.0178, 0.2514, 0.5889]], "relaxed_in": "r²SCAN+rVV10", "starting_structure": "a calculated one from the Materials Project"}, "ground_state": {"method": "r²SCAN+rVV10", "program": "our DFT code", "energy_above_hull_meV_per_atom": 0, "magnetic_order": "none"}, "notes_on_the_results": {"notes": ["Aligned by the mean electrostatic potential, HSE06's valence-band top lies 0.26 eV below r²SCAN+rVV10's, and its conduction-band bottom 0.16 eV above r²SCAN+rVV10's, whose gap is 2.13 eV with the supercell's settings. Unless it is said below, a deep level stays put while those edges move, so its depth changes by that edge's shift.", "The charges' crossing (+1/−1) lies 1.91 eV above the valence-band top.", "At a charge of +1, it has 4 Se at 2.52 to 2.58 Å, where In had 4 Se at 2.55 to 2.63 Å. At a charge of −1, it has 4 Se at 2.81 to 2.89 Å and 1 In at 3.40 Å, where In had 4 Se at 2.55 to 2.63 Å and 1 In at 3.43 Å, and lies 0.3 Å off the site. At a charge of 0 the defect has the localised electron. 27% of its orbital is on one Sn, with 55% in all on four Se nearby. The Sn's 4 bonds to Se, of 2.52 to 2.58 Å, lengthen by between 0.12 and 0.16 Å.", "The following capture's numbers are only for information, and aren't settled, since the energy of one of its two charges isn't. At a charge of 0 the defect can capture a hole from the valence-band top, which frees 1.58 eV. The atoms then move, by 4.5 amu^½ Å in mass-weighted distance, and give 0.58 eV to phonons, so the emission peaks at 1.00 eV. Of that relaxation, 0.13 eV is the correction for the cell's size, mostly for the ions' polarisation beyond it. The motion and its forces are only those within the cell. By the forces that set off that motion, the phonons' mean energy is 17 meV, and so the Huang–Rhys factor is 33. That makes the band 0.24 eV wide at half its height in the cold, and 0.41 eV at 300 K. The two states' parabolas cross 0.44 eV up, which is the classical barrier to capture without light. Any error in HSE06's gap passes into these energies.", "At a charge of 0 the electron is loosely trapped. In our tests such ones came out up to 1.1 eV deeper than in HSE06, so that charge's energy and levels aren't settled. That charge may be the lowest in mid-gap, so the energy there isn't settled.", "These numbers aren't settled, and are only for information. The charges that came out stable are +1, 0 and −1. With the Fermi level at the valence-band top, the formation energy came out at 0.46 eV at a charge of 0. A localised carrier's energy is from an orbital of the distorted cell without it, and moves with its band edge from r²SCAN to HSE06. Counted from the valence-band top, the runs put the level (+1/0) at 1.58 eV and the level (0/−1) at 2.25 eV. In mid-gap the formation energy came out at 0.16 eV.", "With the Fermi level less than 1.11 eV above the valence-band top its energy is below zero, so it would form until it had pushed the Fermi level back.", "Only the nearest neighbours are listed, so longer bonds may be left out. HSE06 often makes so wide a gap too narrow, by a few tenths of an eV or, in the widest, by over 2 eV, so levels may lie further from one edge or both than is given, and one just inside the true gap may be missed. The edges' error also passes into the formation energies of charged states, and of those with a shallow or localised carrier."]}, "run_times": {"this_property": ["Our DFT code, r²SCAN single point, 2 runs (56 atoms): 53 s (2×2×2 k-mesh) and 74 s (3×3×3 k-mesh) on 4 vCPUs (Intel Xeon 6975P-C).", "Our DFT code, r²SCAN single point with band energies, 3 runs (56 atoms): from 82 s (3×3×3 k-mesh, bands at 4 k-points) to 6.0 min (2×2×2 k-mesh, bands at 12 k-points) on 4 vCPUs, summing to 11 min.", "Our DFT code, HSE06 single point with band energies (56 atoms, 4 k-points, bands at 2 k-points): 10 min on 32 vCPUs (AMD EPYC).", "Our DFT code, r²SCAN DFPT Γ-point phonons, permittivity and Born charges with their ground state (56 atoms, 16 k-points, further k-points of its own for the field's response): 14 min on 16 vCPUs (AMD EPYC).", "pydefect, finite-size charge corrections, 16 runs: 2 s each on 4 vCPUs (Intel Xeon), summing to 32 s.", "Its runs, timed or not, include those on the perfect crystal, and any on an element, but not those behind its hull of competing phases."]}}